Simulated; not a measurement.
{"formula": "MgZr3Co2", "space_group": "P4/mmm", "property": "orbital make-up of the electronic states", "method": {"name": "r²SCAN, with Löwdin's projections of the states", "program": "our DFT code", "known_error": "In our tests on 61 crystals, our DFT code and VASP agreed within 0.05 eV on a centre and 1 point on a share nine times in ten, but another choice of orbitals often changes a share by 10 to 60% of itself, and typically moves a centre by 0.1 eV, or by 0.3 for an early metal's d and 0.7 for a metal's p."}, "notes": ["Our DFT code projects the states on free atoms' orbitals, made orthogonal by Löwdin's method, and our own script averages over energy, so counts and shares are approximate.", "A shell's centre is the mean energy of the middle 80% of its filled states, over all its element's atoms, and its marks are the means around their 10% and 90% points. Its count includes its share of the bonds, so a formally empty shell has one too.", "Energies are from the Fermi level, and states are counted down to −12 eV, or −17 for Zr 4d. A shell may have gaps between its marks, so its centre is a mean and needn't be a level. Weight in a distant band can pull a mark far out, and the centre too.", "Densities of states are of both spins, and are converged to about 5%, except beside narrow peaks and in dips. Those at the Fermi level are averaged over about 0.1 eV, so beside a steep edge they take in its tail.", "The rest of the states lies in shells that aren't named, such as most elements' outer s, or in no orbital, as between the atoms. Most metals' empty p shells aren't projected on, so their neighbours' counts and shares take in part of that weight.", "The remaining notes are on the crystal's structure and ground state.", "r²SCAN puts the magnetic metals Cr, Fe and Co too low in energy beside many of their compounds, so one that has been made can seem unstable, most of all where that element is among its competing phases.", "r²SCAN can give a metal moments that are too large, or that the real one lacks, and can choose the wrong order."], "values": {"filled_shells": {"Zr 4d": {"electrons_per_atom": 3.3, "centre_eV": -1.97, "lower_mark_eV": -3.9, "upper_mark_eV": -0.4}, "Co 3d": {"electrons_per_atom": 7.7, "centre_eV": -2.49, "lower_mark_eV": -3.8, "upper_mark_eV": -1.3}}, "states_at_the_fermi_level_per_eV_per_atom": 0.55, "mean_states_per_eV_per_atom_in_ranges_from_the_fermi_level": {"−1.5 to 0 eV": 0.83, "−0.3 to 0 eV": 0.48, "0 to 0.3 eV": 0.66, "0 to 1.5 eV": 0.96}, "shares_at_the_fermi_level_percent": {"Zr 4d": 67, "Co 3d": 13, "the rest": 20}, "states_at_the_fermi_level_per_eV_per_atom_of_its_element": {"Zr 4d": 0.74, "Co 3d": 0.21}}, "structure": {"cell": {"a": 3.214, "c": 10.74}, "sites": [["Mg", "1a", 0, 0, 0], ["Zr", "1d", 0.5, 0.5, 0.5], ["Zr", "2h", 0.5, 0.5, 0.2021], ["Co", "2g", 0, 0, 0.3496]], "relaxed_in": "r²SCAN", "starting_structure": "a calculated one from the Alexandria database"}, "ground_state": {"method": "r²SCAN", "program": "our DFT code", "energy_above_hull_meV_per_atom": 48, "magnetic_order": "antiferromagnetic"}, "notes_on_the_results": {"notes": ["Within 1.5 eV of the Fermi level the density of states, per eV and atom and averaged over about 0.1 eV, is highest (1.78) at +1.30 eV. Within 1.5 eV of the Fermi level it is lowest (0.43) at −0.15 eV."]}, "run_times": {"this_property": ["Our DFT code, r²SCAN single point with density of states (12 atoms, 363 k-points, 1,200-point k-mesh for the density of states, spin-polarised): 47 s on 16 vCPUs (Intel Xeon)."]}}